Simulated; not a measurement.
{"formula": "PbCl2", "space_group": "Pnma", "property": "relaxed structure and ground state", "method": {"name": "SCAN", "program": "VASP 6.6.1", "in_general": "The crystal is relaxed with density functional theory in VASP, a plane-wave PAW code, using SCAN, a meta-GGA functional, with spin. DFT starts from a learned potential's guess (PET-MAD or PET-OMat) where that lies near the starting structure, and from the starting structure too where the guess goes far. A few collinear magnetic orders are tried wherever a moment survives, and the relaxation keeps the starting symmetry unless such an order lowers it. All this is at 0 K, for perfectly ordered crystals, without zero-point energy, spin–orbit coupling, a Hubbard U or long-range dispersion forces. VASP gives the energies, forces and stresses, and our own optimiser moves the atoms and the cell, with the stress corrected for the finite cutoff.", "caveats": ["Spin–orbit coupling, which is left out, may narrow this gap. In our tests on 186 insulators with lead, pooled over methods from PBE and r²SCAN to hybrids and G₀W₀, it took 0.3 eV off the gap in the median, and up to 1.4."]}, "structure": {"cell": {"a": 7.637, "b": 4.532, "c": 9.152}, "sites": [["Pb", "4c", 0.2363, 0.25, 0.0903], ["Cl", "4c", 0.0162, 0.25, 0.8414], ["Cl", "4c", 0.1429, 0.25, 0.4215]], "relaxed_in": "SCAN", "starting_structure": "a measured one from the Crystallography Open Database", "before_relaxation": {"space_group": "Pnma", "cell": {"a": 7.608, "b": 4.525, "c": 9.03}, "sites": [["Pb", "4c", 0.2383, 0.25, 0.0956], ["Cl", "4c", 0.0232, 0.25, 0.837], ["Cl", "4c", 0.139, 0.25, 0.4258]]}}, "values": {"volume_Å3_per_atom": 26.4, "density_g_per_cm3": 5.83, "formation_energy_eV_per_atom": -1.328, "band_gap_eV": 4.18, "least_direct_gap_eV": 4.3, "magnetic_order": "none"}, "measured": ["Measured at an unlisted temperature: a = 7.608 Å, b = 4.525 Å and c = 9.030 Å (Wyckoff, Crystal Structures, volume 1, 1963; COD 9009195). The relaxed volume is 1.9% larger. In the measured cell, the relaxed fractional coordinates put every atom within 0.07 Å of its measured place."], "notes_on_the_results": {"notes": ["Relaxed PbCl₂: space group Pnma, 12 atoms in the primitive cell, 26.40 Å³ per atom, 5.83 g/cm³", "Neighbours: Pb has 7 Cl at 2.83 to 3.11 Å. Cl1 has 3 Pb (1 at 2.83 and 2 at 3.04 Å). Cl2 has 4 Pb (2 at 2.89 and 2 at 3.11 Å).", "Formation energy: −1.328 eV per atom, from fcc Pb (space group Fm-3m) and Cl₂ molecules.", "Magnetism: no moments survive from a start with parallel spins.", "Band gap (SCAN): 4.18 eV, indirect, from a point near k = (0, 0.48, 0.26) to a point near k = (0.38, 0, 0.39). The least direct gap is 4.30 eV, at a point near k = (0.4, 0, 0.39). Spin–orbit coupling, which is left out, may narrow this gap. In our tests on 186 insulators with lead, pooled over methods from PBE and r²SCAN to hybrids and G₀W₀, it took 0.3 eV off the gap in the median, and up to 1.4. Here k is in the reciprocal axes of the conventional cell."]}, "run_times": {"this_calculation": ["VASP, SCAN single point (12 atoms, 16 k-points, spin-polarised, light settings): 2.8 min on 4 vCPUs (Intel Xeon).", "The learned potential PET-OMat, finite-difference Hessian to precondition DFT's relaxation, 2 runs (12 atoms): 8 to 10 s each on 4 vCPUs (AMD EPYC).", "VASP, SCAN relaxation (12 atoms, 16 k-points, 5 steps): 8.4 min on 4 vCPUs (Intel Xeon).", "VASP, SCAN relaxation (12 atoms, 60 k-points, 3 steps): 3.2 min on 16 vCPUs (Intel Xeon).", "VASP, SCAN single point with band energies (12 atoms, 45 k-points, bands at 233 k-points): 9.8 min on 16 vCPUs (Intel Xeon).", "Together these used 4.2 vCPU-hours."]}}